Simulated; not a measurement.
{"formula": "ScTe", "space_group": "P4/nmm", "property": "optical response and colour of a metal", "method": {"name": "r²SCAN+rVV10", "program": "dft", "known_error": "In our tests on 21 metals, its reflectance near 633 nm missed the measured one by 4 percentage points in the median, but by 19 to 28 in copper, TiN and AuAl₂, and in an earlier test by 38 in VN."}, "notes": ["The spectrum is that of independent particles, without local fields or spin–orbit coupling. The free electrons' damping isn't calculated, but taken as 0.1 eV. The transitions between bands are smeared by 0.1 eV, and their lifetimes, which would smooth peaks and dips, are left out.", "A reflectance is a flat surface's at normal incidence, and the colour is that of its mirror reflection in daylight. They and ε are means over polarisations. The film is free-standing and has that mean ε, and the sunlight is AM1.5G. The sphere is far smaller than the wavelength, and a value for a range is a mean over photon energy. The dip is the lowest clear local minimum from 390 to 750 nm, and its place is only rough.", "The lowest plasmon is taken as the first energy at which ε₁ rises through zero with an ε₂ under 2, or under 5 if that zero is sharp. The strongest peak of energy loss can lie far higher. Over 8 eV ε₁ often grazes zero, so the plasmon can be many eV wide, and another zero could have counted. Its energy hasn't been tested against measurement."], "caution": "The crystal's structure or ground state is in some doubt; see the notes after the results.", "values": {"unscreened_plasma_energy_of_free_electrons_eV": 3.57, "least_unscreened_plasma_energy_over_polarisations_eV": 1.73, "polarisation_of_plasmon_and_onset": "across c", "lowest_plasmon_eV": 16.82, "interband_onset_eV": null, "reflectance_percent": {"450 nm": 28, "550 nm": 21, "633 nm": 20, "650 nm": 21}, "permittivity_at_633_nm": {"ε1": 3.2, "ε2": 4.2}, "dip_in_reflectance": {"wavelength_nm": 630, "reflectance_percent": 20}, "interband_ε2": {"0.5 eV": 17, "0.75 eV": 21, "1 eV": 11, "1.25 eV": 7.1, "1.5 eV": 6.3, "2 eV": 3.9, "3 eV": 6.2, "5 eV": 11}, "colour_CIELAB": {"L*": 54, "a*": 0, "b*": -10, "C*": 10}, "sunlight_absorbed_by_an_opaque_piece_percent": 60, "daylight_through_a_10_nm_film_percent": 65, "width_of_hyperbolic_range_eV": 0.47, "absorption_of_a_small_sphere_in_water_um2_per_um3": {"400 to 700 nm": 11, "700 to 1350 nm": 14}, "mean_interband_ε2_from_800_to_2500_nm": 13}, "structure": {"origin_choice": 2, "cell": {"a": 4.019, "c": 6.209}, "sites": [["Sc", "2c", 0.25, 0.25, 0.18], ["Te", "2c", 0.25, 0.25, 0.7119]], "relaxed_in": "r²SCAN+rVV10", "starting_structure": "a calculated one from the Alexandria database"}, "ground_state": {"method": "r²SCAN+rVV10", "program": "dft", "energy_above_hull_meV_per_atom": 59, "magnetic_order": "none"}, "notes_on_the_results": {"notes": ["The free electrons' plasma energy is 3.57 eV (4.2 across c and 1.7 along c). The plasmon is given for light polarised across c, where the crystal conducts best. That polarisation's ε₁ first rises through zero at 1.76 eV, but with an ε₂ of 3.4 that is too damped to count as a plasmon. With such a loss a zero counts only if its width is under a fifth of its energy, and this one's width is 0.52 eV. The lowest zero that is sharp, or has little loss, is the plasmon at 16.82 eV.", "Up to 8 eV, the mean ε₂ of the transitions between bands has local peaks of 23 at 0.7 eV, 11 at 3.7 eV and 11 at 4.8 eV. For light polarised across c, the ε₂ of the transitions between bands is already over 1 at 0.3 eV, the lowest energy that is looked at, so no onset is given. A clear window, in which it stays under 1 just above the plasmon, is looked for only where the plasmon lies under 5 eV.", "At 633 nm, by axis, ε is 2.8 + 2.8i across c and 4.2 + 7.1i along c. Depending on the polarisation, it reflects 15% across c and 30% along c, a contrast of 15 points.", "Between 0.5 and 5 eV, a small sphere of it in water absorbs with its most prominent peak at 1.60 eV, where its cross-section for each volume is 25 μm² per μm³ and ε is −2.0 + 4.4i for the polarisation that absorbs most. By 5 eV that cross-section has risen further, to 40. The sphere's plasmon needs ε₁ near −3.5 and a small ε₂.", "From 0.89 eV to 1.36 eV the crystal is hyperbolic: ε₁ is negative for one polarisation and positive for another, and in both larger in size than ε₂. The loss matters least at 1.16 eV, where ε is −12 + 8.7i across c and 12 + 8.7i along c. Its lower end is set by the positive ε₁, and just beyond it ε is 9.6 + 9.6i along c. Its upper end is set by the negative ε₁, and just beyond it ε is −5.7 + 5.8i across c.", "The remaining notes are on the crystal's structure and ground state.", "The crystal lies 59 meV per atom above another structure of this formula, one from the Materials Project in space group P6_3/mmc."]}, "run_times": {"this_property": ["r²SCAN+rVV10 single point with independent-particle optics (4 atoms, 576 k-points, 67 bands, k·p interpolation between the k-points): 36 s on 4 vCPUs (AMD EPYC)."]}}